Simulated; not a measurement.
{"formula": "Nb6VRu5", "space_group": "Cmmm", "property": "optical response and colour of a metal", "method": {"name": "r²SCAN", "program": "dft", "known_error": "In our tests on 21 metals, its reflectance near 633 nm missed the measured one by 4 percentage points in the median, but by 19 to 28 in copper, TiN and AuAl₂, and in an earlier test by 38 in VN."}, "notes": ["The spectrum is that of independent particles, without local fields or spin–orbit coupling. The free electrons' damping isn't calculated, but taken as 0.1 eV. The transitions between bands are smeared by 0.1 eV, and their lifetimes, which would smooth peaks and dips, are left out.", "A reflectance is a flat surface's at normal incidence, and the colour is that of its mirror reflection in daylight. They and ε are means over polarisations. The film is free-standing and has that mean ε, and the sunlight is AM1.5G. The sphere is far smaller than the wavelength, and a value for a range is a mean over photon energy.", "The lowest plasmon is taken as the first energy at which ε₁ rises through zero with an ε₂ under 2, or under 5 if that zero is sharp. The strongest peak of energy loss can lie far higher. Over 8 eV ε₁ often grazes zero, so the plasmon can be many eV wide, and another zero could have counted. Its energy hasn't been tested against measurement."], "structure": {"cell": {"a": 4.443, "b": 13.381, "c": 6.327}, "sites": [["Nb", "4k", 0, 0, 0.2447], ["Nb", "8n", 0, 0.3377, 0.246], ["V", "2b", 0.5, 0, 0], ["Ru", "2c", 0.5, 0, 0.5], ["Ru", "4i", 0, 0.1694, 0], ["Ru", "4j", 0, 0.1698, 0.5]], "relaxed_in": "r²SCAN", "starting_structure": "a calculated one from the Alexandria database"}, "values": {"unscreened_plasma_energy_of_free_electrons_eV": 3.74, "least_unscreened_plasma_energy_over_polarisations_eV": 3.08, "polarisation_of_plasmon_and_onset": "along c", "lowest_plasmon_eV": 10.71, "interband_onset_eV": null, "reflectance_percent": {"450 nm": 59, "550 nm": 61, "633 nm": 61, "650 nm": 61}, "permittivity_at_633_nm": {"ε1": 4.1, "ε2": 37}, "interband_ε2": {"0.5 eV": 104, "0.75 eV": 66, "1 eV": 48, "1.25 eV": 42, "1.5 eV": 39, "2 eV": 36, "3 eV": 26, "5 eV": 19}, "colour_CIELAB": {"L*": 82, "a*": 1, "b*": 1, "C*": 1}, "sunlight_absorbed_by_an_opaque_piece_percent": 37, "daylight_through_a_10_nm_film_percent": 12, "width_of_hyperbolic_range_eV": 0.0, "absorption_of_a_small_sphere_in_water_um2_per_um3": {"400 to 700 nm": 8.5, "700 to 1350 nm": 3.4}, "mean_interband_ε2_from_800_to_2500_nm": 55}, "ground_state": {"method": "r²SCAN", "program": "dft", "energy_above_hull_meV_per_atom": 34, "magnetic_order": "none"}, "notes_on_the_results": {"notes": ["The free electrons' plasma energy is 3.74 eV (3.9 along a, 3.1 along b and 4.1 along c). The plasmon is given for light polarised along c, where the crystal conducts best. That polarisation's ε₁ first rises through zero at 1.16 eV, but with an ε₂ of 43 that is too damped to count as a plasmon. The lowest zero that is sharp, or has little loss, is the plasmon at 10.71 eV.", "For light polarised along c, the ε₂ of the transitions between bands is already over 1 at 0.3 eV, the lowest energy that is looked at, so no onset is given. A clear window, in which it stays under 1 just above the plasmon, is looked for only where the plasmon lies under 5 eV.", "The absorption of a small sphere of it in water has no strong, clear peak between 0.5 and 5 eV, but rises to 27 μm² per μm³ by 5 eV. The sphere's plasmon needs ε₁ near −3.5 and a small ε₂.", "From 2.30 eV to 3.12 eV, ε₁ is negative for one polarisation and positive for another, and that is the widest of several such stretches. But to count as hyperbolic it has to be larger in size than ε₂ in both, and no such range is 0.05 eV wide. Within that stretch it comes nearest at 2.44 eV, where ε is 3.0 + 29i along a, 1.5 + 29i along b and −1.6 + 32i along c."]}, "run_times": {"this_property": ["r²SCAN single point with independent-particle optics (12 atoms, 320 k-points, 80-point k-mesh for the optics, 204 bands, k·p interpolation between the k-points): 3.3 min on 4 vCPUs (Intel Xeon)."]}}